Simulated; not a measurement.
{"formula": "Cu", "space_group": "Fm-3m", "property": "dilute substitutional solute", "of": {"solute": "Ta"}, "method": {"name": "r²SCAN supercell, relaxed in a fixed cell and corrected for its strain", "program": "dft", "known_error": "In pure non-magnetic metals, plain r²SCAN missed 22 measured heats of solution by 0.13 eV on average and up to 0.5, 32 changes of volume by 0.6 Å³ and up to 3.8, with transition metals' the worst, and 18 bindings with a vacancy by 0.07 eV and up to 0.2, and all three heats at saturation were 0.3 to 0.7 eV too high."}, "notes": ["One atom of Ta took the place of one of Cu in a supercell of 64 atoms that repeats every 10.1 Å, and the atoms were relaxed in the fixed cell.", "No site between the atoms was calculated. Each relaxation kept its starting symmetry, so a lower form with less would have been missed. Zero-point motion and the entropy of vibrations are left out."], "caution": "Some of these results are doubtful; see the notes after them.", "structure": {"cell": {"a": 3.577}, "sites": [["Cu", "4a", 0, 0, 0]], "relaxed_in": "r²SCAN", "starting_structure": "a measured one from the Crystallography Open Database"}, "values": {"replaces": "Cu", "heat_of_solution_from_its_element_eV": 1.45, "heat_of_solution_at_saturation_eV": 1.45, "change_of_volume_Å3_per_solute_atom": 8.2, "strongest_binding_with_a_neighbouring_vacancy_eV": 0.1}, "ground_state": {"method": "r²SCAN", "program": "dft", "energy_above_hull_meV_per_atom": 0, "magnetic_order": "none"}, "notes_on_the_results": {"notes": ["Its heat of solution is 1.45 eV, counted from bcc Ta (space group Im-3m). None of the compounds of Ta that were calculated would form first, so the heat at saturation is the same. The higher that is, the less dissolves.", "Relaxing moves the nearest atoms: 12 Cu by 0.05 Å outwards on average. By the cell's stress and the host's bulk modulus, each atom of Ta would swell the crystal by 8.2 Å³, or 72% of a mean atom's volume. For the fixed cell's strain, 0.03 eV has been taken off its energy there. For so large a misfit, larger cells changed the heats by up to 0.2 eV in our tests. The Ta has next to no moment.", "Its binding energy with a vacancy of Cu at 2.53 Å is 0.10 eV, so they attract. There the Ta moves 0.20 Å towards the empty site. That is counted from the solute and the vacancy in cells of their own, with every cell corrected for its strain.", "The remaining notes are on the crystal's structure and ground state.", "Only estimates put some other structures of this formula higher, so one may still be lower. They rest partly on a stored DFT result in the DFT code's r²SCAN+rVV10, shifted by a fit to the scale of the DFT code's r²SCAN, and partly on structures that a learned potential relaxed, and DFT didn't."]}, "run_times": {"this_property": ["Choice of a supercell: 6 s on 16 vCPUs (AMD EPYC).", "r²SCAN single point, 3 runs (1 atom, 24×24×24 k-mesh): 4 to 5 s each on 4 vCPUs (AMD EPYC), summing to 14 s.", "r²SCAN single point, 7 runs: from 31 s (64 atoms, 3×3×3 k-mesh, spin-polarised) to 5.5 min (63 atoms, 6×6×6 k-mesh) on 16 vCPUs (AMD EPYC), summing to 12 min.", "r²SCAN relaxation in a fixed cell, 6 runs (3×3×3 k-mesh): from 21 s (64 atoms, 4 steps) to 95 s (63 atoms, 5 steps) on 16 vCPUs (AMD EPYC), summing to 4.3 min.", "Together these used 4.5 vCPU-hours.", "Its runs, timed or not, include those on the perfect crystal, but not any shared ones behind its elements' energies and its competing phases."]}}